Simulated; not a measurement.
{"formula": "NiSbS", "space_group": "P2_13", "property": "Bader charges", "method": {"name": "r²SCAN, with Bader's analysis of the density", "program": "our DFT code", "known_error": "In our tests on over 100 crystals, our DFT code's and VASP's mean charges of an element differed by 0.01 e in the median, and by about 0.3 e at most, in perchlorates, where our DFT code's match a calculation with all the electrons."}, "notes": ["A Bader charge is not an oxidation state: in a salt it's usually smaller, and in an alloy it also counts how the atoms share the space.", "Our own script averages the atoms' charges, and gives any maximum of the density on a bond between two like atoms of a non-metal or metalloid to those atoms.", "Electrons between the atoms, as in an electride, count as an atom's unless the density has a maximum there.", "The values leave out spin–orbit coupling."], "values": {"mean_charges_e": {"Ni": 0.17, "Sb": 0.64, "S": -0.81}, "mean_basin_volumes_Å3": {"Ni": 12.0, "Sb": 20.8, "S": 19.4}}, "structure": {"cell": {"a": 5.933}, "sites": [["Ni", "4a", 0.267, 0.267, 0.267], ["Sb", "4a", 0.6226, 0.6226, 0.6226], ["S", "4a", 0.8689, 0.8689, 0.8689]], "relaxed_in": "r²SCAN", "starting_structure": "a measured one from the Crystallography Open Database"}, "ground_state": {"method": "r²SCAN", "program": "our DFT code", "energy_above_hull_meV_per_atom": 0, "magnetic_order": "none"}, "run_times": {"this_property": ["Our DFT code, r²SCAN single point with Bader charges (12 atoms, 432 k-points): 41 s on 4 vCPUs (Intel Xeon)."]}}